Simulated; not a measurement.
{"material": "amorphous SiO₂/largely crystalline HfO₂ with an oxide layer of 50% Ba and 50% Nb", "family": "dipole layers between amorphous silica and largely crystalline hafnia", "design": {"dopant": "Ba", "codopant": "Nb", "share": 50}, "added_cations_1e14_per_cm2": {"Ba": 3.63, "Nb": 3.63}, "method": "Learned potentials made this structure. NEP89 quenched the two films, and PET-MAD relaxed them, and then, with every mass set to 25 u, melted the middle of the stack at 5000 K, held it at 3200 K for 4.5 ps, cooled it to 1400 K in 9 ps and then to 100 K, and relaxed it. r²SCAN at 500 eV (PAW, Γ point, dipole correction) then relaxed it for up to 12 steps, towards 0.12 eV/Å. Atoms tagged 0 stayed where the potentials put them, and those tagged 2 moved as one body. The undoped stacks' and crystalline oxides' values were calculated beforehand in the DFT code, with the same PAW files. A threshold shift is the vacuum step of a blank, which is the same stack with a layer of HfO₂, less this stack's.", "check_against_measurements": "This method missed its check: for six elements, differences between mean shifts were 0.32 V off, where 0.25 was allowed and predicting no change gives 0.44. That supports a large change's direction, and not its size. The other quantities are unchecked. No measured shift was compared for Ba. No measured shift was compared for Nb.", "limits": "There is no silicon channel, gate metal or fixed charge, and the layer was put at the interface by hand. The potentials have no explicit long-range electrostatics. PET-MAD's energies favour large dipoles more than r²SCAN's do, so it probably exaggerates differences between layers. The slab's free faces can set its gap. The melt's height is fixed by an assumed volume for each oxide, which the added thickness mostly repeats.", "note": "This is one small glass. Its step scatters from glass to glass by 0.6 to 1.2 V, depending on the layer, so only the mean of many is a prediction. A state's shares are as the DFT code divides it among the atoms, and another division would give other shares.", "zero_of_the_shifts": "The blank only adds HfO₂ to HfO₂, which should shift nothing, yet its vacuum step lies 0.26 ± 0.05 V from that of the stack with no layer, for an unknown cause. So the zero of these shifts is unsure by about that much, and those from the blank were mostly more negative than the measured ones.", "threshold_shift_of_all_cells_V": {"mean": -0.804, "standard_error": 0.074, "cells": 128, "mean_from_the_stack_with_no_layer": -0.539}, "r2SCAN": {"vacuum_step_hafnia_less_silica_eV": -0.444, "slab_gap_eV": 2.209, "highest_filled_state_shares": {"O": 0.94, "Si": 0.0, "Hf": 0.04, "Nb": 0.0, "Ba": 0.01}, "lowest_empty_state_shares": {"O": 0.31, "Si": 0.02, "Hf": 0.0, "Nb": 0.66, "Ba": 0.01}, "threshold_shift_V": -1.127, "largest_force_left_eV_per_angstrom": 0.387, "dopants": {"Ba": {"effective_coordination_number": 5.69, "oxygen_bond_angstrom": 2.736, "share_of_its_oxygens_on_Si": 0.16, "share_of_its_oxygens_on_Hf": 0.58}, "Nb": {"effective_coordination_number": 4.14, "oxygen_bond_angstrom": 1.897, "share_of_its_oxygens_on_Si": 0.5, "share_of_its_oxygens_on_Hf": 0.19}}, "Si_O_Si_bridges": 43, "oxygens_on_one_Si": 10, "O_O_bonds": 0}, "structure_from_the_learned_potentials": {"cell_angstrom": [10.5, 10.5, 30.0], "elements": "O Si Si O O Si Si O O Si O O O O O O Si Si O O O O O Si O O O O O Si O O Si Si Si O O O O O Si O Si O O Si O Si O O O O O O Si Si Si O Si O Si O O O O O Si Si Si O O O O O O O Hf O O Hf Hf O Hf O Hf O O Hf O O O Hf O O Hf O Hf O O Hf O O O O Hf O O O Hf Hf O O O Hf O Hf O Hf O O O Hf O Hf O Hf O O O Hf O O Hf O O Hf O Hf O O O Hf O O O Nb Ba O O O O O Ba Ba O Nb O O Nb O Ba O O Nb O O", "tags": "0111011010010010000011001111000001011000110100110100011000110100110110001221211212112121121222211112112222122112222121112112211212111221221121221111111111111111111111", "positions_angstrom": [[3.617, 1.126, 7.529], [0.467, 2.181, 11.434], [7.491, 0.492, 11.899], [7.984, 0.95, 10.409], [2.63, 7.328, 5.702], [5.735, 4.598, 11.378], [3.02, 1.04, 11.502], [6.095, 4.151, 5.939], [9.918, 2.758, 12.57], [1.507, 3.139, 6.325], [9.418, 0.23, 6.156], [1.934, 8.315, 10.096], [2.141, 4.634, 6.086], [0.182, 6.115, 6.148], [5.948, 3.28, 10.426], [10.441, 2.784, 5.992], [6.279, 2.517, 6.129], [1.749, 6.162, 6.478], [7.219, 9.412, 7.008], [8.988, 1.961, 8.079], [3.448, 10.022, 11.598], [0.361, 8.886, 12.112], [2.459, 2.173, 5.428], [8.832, 9.543, 7.108], [6.589, 4.293, 12.713], [4.971, 8.019, 11.445], [8.742, 7.828, 10.962], [2.475, 7.219, 12.472], [9.32, 8.074, 6.712], [2.61, 7.685, 8.798], [4.846, 8.746, 6.469], [6.202, 2.205, 7.728], [6.778, 5.261, 6.93], [9.276, 8.459, 12.448], [9.443, 6.507, 7.084], [10.472, 1.345, 10.17], [4.057, 1.907, 12.419], [1.699, 2.822, 7.92], [9.465, 6.393, 8.715], [7.808, 2.2, 5.678], [1.345, 7.794, 11.487], [6.061, 5.964, 10.564], [3.26, 8.761, 6.245], [0.446, 6.443, 11.025], [5.09, 1.649, 5.413], [9.194, 1.832, 6.454], [2.905, 1.606, 10.011], [4.852, 9.432, 12.25], [9.324, 9.931, 8.607], [8.915, 5.158, 11.099], [3.969, 6.852, 9.111], [2.619, 8.9, 7.723], [6.53, 4.688, 8.429], [1.583, 1.329, 12.218], [7.12, 3.133, 13.723], [3.077, 2.262, 8.556], [6.088, 8.315, 7.375], [6.265, 6.781, 6.885], [9.403, 6.513, 10.319], [9.307, 7.411, 13.627], [3.602, 1.123, 5.898], [3.251, 3.909, 14.483], [8.343, 5.433, 6.585], [1.749, 6.509, 8.086], [6.028, 10.395, 11.661], [8.487, 9.892, 12.562], [5.746, 3.326, 8.806], [9.163, 0.904, 9.31], [5.267, 7.296, 10.046], [5.972, 8.356, 9.008], [3.092, 10.142, 5.395], [4.138, 3.494, 8.656], [8.264, 3.845, 14.606], [0.241, 7.885, 22.581], [0.29, 9.637, 24.536], [6.639, 9.607, 20.955], [1.656, 9.635, 23.061], [1.418, 4.329, 18.995], [4.193, 4.828, 11.944], [6.904, 2.628, 23.08], [10.484, 7.825, 20.453], [5.493, 0.883, 22.591], [7.902, 2.53, 19.152], [4.124, 2.634, 20.843], [9.496, 4.379, 24.172], [9.13, 0.711, 18.86], [8.348, 9.632, 24.601], [0.005, 4.412, 20.423], [2.841, 6.253, 17.08], [8.016, 4.378, 22.793], [6.599, 4.346, 18.894], [6.904, 6.129, 23.079], [3.091, 9.633, 24.596], [8.35, 6.132, 24.601], [1.655, 2.634, 23.059], [4.118, 9.653, 20.692], [5.182, 7.909, 20.423], [1.989, 9.62, 17.123], [3.2, 1.234, 15.376], [6.908, 9.63, 23.075], [1.358, 9.661, 20.787], [4.14, 6.117, 20.494], [5.534, 2.628, 24.552], [5.489, 4.378, 22.593], [1.654, 6.135, 23.061], [2.77, 7.885, 22.777], [1.347, 6.112, 20.923], [8.019, 7.88, 22.788], [9.494, 7.881, 24.171], [5.294, 4.367, 20.45], [6.648, 6.108, 20.867], [5.49, 7.874, 22.593], [8.349, 2.628, 24.605], [9.496, 0.882, 24.17], [5.535, 6.127, 24.552], [2.574, 9.655, 19.082], [0.239, 4.384, 22.58], [5.216, 0.857, 20.462], [6.626, 0.798, 18.978], [6.576, 7.922, 18.92], [0.292, 2.634, 24.537], [2.692, 2.656, 19.446], [6.654, 2.629, 20.878], [4.238, 4.382, 24.174], [5.534, 9.631, 24.542], [2.646, 6.128, 19.039], [9.369, 2.632, 20.565], [2.773, 0.883, 22.775], [8.285, 2.584, 17.091], [4.238, 7.881, 24.174], [9.339, 9.587, 20.792], [3.838, 8.042, 18.828], [10.469, 0.864, 20.456], [2.769, 4.387, 22.777], [0.29, 6.132, 24.538], [7.906, 9.593, 19.375], [0.244, 0.888, 22.579], [4.239, 0.881, 24.172], [3.774, 0.936, 18.916], [1.368, 2.643, 20.986], [8.021, 0.881, 22.785], [7.868, 6.16, 19.143], [3.092, 2.634, 24.588], [3.092, 6.135, 24.593], [0.988, 3.712, 11.026], [4.076, 2.284, 14.256], [0.469, 7.236, 16.388], [1.28, 1.142, 18.92], [1.141, 5.21, 13.474], [1.275, 7.724, 18.935], [0.006, 4.562, 16.222], [4.157, 6.438, 14.501], [0.668, 1.213, 16.519], [4.198, 8.775, 16.1], [3.928, 4.2, 18.81], [3.148, 5.622, 13.308], [7.42, 1.766, 12.925], [9.13, 4.43, 18.73], [10.361, 4.622, 12.267], [7.826, 5.877, 16.963], [5.036, 4.958, 16.622], [9.089, 7.922, 18.811], [4.811, 9.432, 13.819], [8.774, 4.296, 16.51], [5.866, 2.765, 14.772], [9.319, 6.116, 20.609]]}, "structure_after_r2SCAN": {"cell_angstrom": [10.5, 10.5, 30.0], "elements": "O Si Si O O Si Si O O Si O O O O O O Si Si O O O O O Si O O O O O Si O O Si Si Si O O O O O Si O Si O O Si O Si O O O O O O Si Si Si O Si O Si O O O O O Si Si Si O O O O O O O Hf O O Hf Hf O Hf O Hf O O Hf O O O Hf O O Hf O Hf O O Hf O O O O Hf O O O Hf Hf O O O Hf O Hf O Hf O O O Hf O Hf O Hf O O O Hf O O Hf O O Hf O Hf O O O Hf O O O Nb Ba O O O O O Ba Ba O Nb O O Nb O Ba O O Nb O O", "tags": "0111011010010010000011001111000001011000110100110100011000110100110110001221211212112121121222211112112222122112222121112112211212111221221121221111111111111111111111", "positions_angstrom": [[3.617, 1.126, 7.529], [0.46, 1.952, 11.452], [7.471, 0.527, 11.671], [8.036, 1.121, 10.292], [2.63, 7.328, 5.702], [5.503, 4.6, 11.311], [3.03, 1.026, 11.419], [6.095, 4.151, 5.939], [9.848, 2.285, 12.578], [1.507, 3.139, 6.325], [9.418, 0.23, 6.156], [1.938, 8.226, 10.132], [2.141, 4.634, 6.086], [0.182, 6.115, 6.148], [5.904, 3.284, 10.418], [10.441, 2.784, 5.992], [6.279, 2.517, 6.129], [1.749, 6.162, 6.478], [7.219, 9.412, 7.008], [8.988, 1.961, 8.079], [3.485, 10.011, 11.337], [0.271, 8.807, 12.012], [2.459, 2.173, 5.428], [8.832, 9.543, 7.108], [6.252, 4.316, 12.706], [5.017, 8.059, 11.493], [8.627, 7.646, 11.017], [2.304, 7.099, 12.563], [9.32, 8.074, 6.712], [2.61, 7.685, 8.798], [4.846, 8.746, 6.469], [6.202, 2.205, 7.728], [6.778, 5.261, 6.93], [9.182, 8.469, 12.382], [9.443, 6.507, 7.084], [10.583, 1.153, 10.118], [4.118, 1.888, 12.231], [1.699, 2.822, 7.92], [9.465, 6.393, 8.715], [7.808, 2.2, 5.678], [1.262, 7.655, 11.476], [5.971, 5.957, 10.564], [3.26, 8.761, 6.245], [0.375, 6.347, 11.008], [5.09, 1.649, 5.413], [9.194, 1.832, 6.454], [2.799, 1.641, 9.978], [4.916, 9.604, 12.002], [9.324, 9.931, 8.607], [8.853, 4.976, 11.09], [3.969, 6.852, 9.111], [2.619, 8.9, 7.723], [6.53, 4.688, 8.429], [1.63, 1.15, 12.225], [7.051, 3.137, 13.461], [3.077, 2.262, 8.556], [6.088, 8.315, 7.375], [6.265, 6.781, 6.885], [9.37, 6.365, 10.348], [9.161, 7.696, 13.762], [3.602, 1.123, 5.898], [3.476, 3.611, 14.169], [8.343, 5.433, 6.585], [1.749, 6.509, 8.086], [6.08, 10.386, 11.221], [8.436, 9.938, 12.368], [5.746, 3.326, 8.806], [9.238, 0.904, 9.269], [5.245, 7.32, 10.062], [5.972, 8.356, 9.008], [3.092, 10.142, 5.395], [4.138, 3.494, 8.656], [8.445, 3.873, 13.894], [0.093, 7.166, 21.825], [0.142, 8.917, 23.78], [6.479, 8.899, 20.183], [1.508, 8.916, 22.305], [1.322, 3.609, 18.269], [3.918, 4.807, 11.701], [6.756, 1.909, 22.324], [10.368, 7.143, 19.741], [5.345, 0.164, 21.835], [7.763, 1.764, 18.398], [3.99, 1.911, 20.06], [9.348, 3.66, 23.416], [9.013, -0.016, 18.09], [8.2, 8.913, 23.845], [-0.07, 3.69, 19.716], [2.558, 5.539, 16.324], [7.868, 3.659, 22.037], [6.573, 3.65, 18.17], [6.756, 5.41, 22.323], [2.943, 8.914, 23.84], [8.202, 5.413, 23.845], [1.507, 1.915, 22.303], [3.944, 8.927, 19.954], [5.047, 7.204, 19.657], [1.88, 8.969, 16.366], [3.25, 1.072, 15.258], [6.76, 8.911, 22.319], [1.21, 8.963, 20.066], [4.026, 5.413, 19.671], [5.386, 1.909, 23.796], [5.341, 3.658, 21.837], [1.506, 5.416, 22.305], [2.622, 7.166, 22.021], [1.227, 5.396, 20.163], [7.871, 7.161, 22.032], [9.346, 7.162, 23.415], [5.179, 3.646, 19.678], [6.506, 5.405, 20.132], [5.342, 7.154, 21.837], [8.201, 1.909, 23.849], [9.348, 0.162, 23.414], [5.387, 5.407, 23.796], [2.421, 8.931, 18.366], [0.091, 3.664, 21.824], [5.078, 0.127, 19.705], [6.5, 0.075, 18.195], [6.48, 7.187, 18.168], [0.144, 1.915, 23.781], [2.601, 1.935, 18.638], [6.514, 1.882, 20.1], [4.09, 3.663, 23.418], [5.386, 8.911, 23.786], [2.478, 5.4, 18.257], [9.228, 1.913, 19.786], [2.625, 0.163, 22.019], [8.292, 1.911, 16.326], [4.09, 7.162, 23.418], [9.19, 8.903, 20.075], [3.774, 7.374, 18.002], [10.354, 0.168, 19.703], [2.621, 3.668, 22.021], [0.142, 5.413, 23.782], [7.806, 8.883, 18.644], [0.096, 0.169, 21.823], [4.091, 0.162, 23.416], [3.692, 0.182, 18.138], [1.249, 1.92, 20.209], [7.873, 0.161, 22.029], [7.797, 5.494, 18.486], [2.944, 1.914, 23.832], [2.944, 5.416, 23.837], [0.799, 3.526, 11.163], [4.301, 1.921, 14.124], [0.257, 6.782, 15.725], [1.176, 0.404, 18.17], [0.902, 5.007, 13.442], [1.202, 7.085, 18.249], [0.099, 3.695, 15.652], [4.197, 6.311, 14.161], [0.478, 0.549, 15.724], [4.232, 8.717, 15.579], [3.856, 3.49, 18.035], [3.001, 5.384, 13.269], [7.203, 1.764, 12.672], [9.1, 3.76, 18.054], [10.051, 4.26, 12.436], [7.934, 5.312, 16.338], [5.12, 4.868, 16.141], [9.012, 7.245, 18.116], [4.923, 10.08, 13.54], [8.887, 3.67, 16.075], [6.046, 2.7, 14.7], [9.218, 5.418, 19.922]]}, "run_times": ["melt and quench of 2 cells with the learned potential PET-MAD, 64 runs (166 atoms): 2,887 to 5,037 s each on 4 vCPUs (AMD EPYC, Intel Xeon).", "r²SCAN relaxation, 128 runs (166 atoms): 111 to 1,310 s each on 16 vCPUs (AMD EPYC, Intel Xeon).", "HSE06 single point, 4 runs (166 atoms): 377 to 458 s each on 16 vCPUs (AMD EPYC)."]}